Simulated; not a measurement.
{"formula": "Hg4SeS3", "space_group": "Pmn2_1", "property": "surface energy and work function", "of": {"face": "(1 1 0)", "termination": "HgSe, with HgS at 0.44 Å beneath it as cut"}, "method": {"name": "r²SCAN+rVV10 on a slab", "program": "dft"}, "notes": ["The cut breaks 5.2 Hg–S (2.55 to 2.56 Å) and 2.6 Hg–Se (2.65 Å) bonds per nm², for the two new faces together.", "The slab is bare and stoichiometric. A learned potential (PET-OMat) chose its cut and starting positions, from which r²SCAN+rVV10 relaxed it.", "The values leave out spin–orbit coupling."], "caution": "Some of these results are doubtful; see the notes after them.", "values": {"surface_energy_J_per_m2": null, "work_function_eV": null}, "structure": {"cell": {"a": 8.417, "b": 7.297, "c": 6.884}, "sites": [["Hg", "2a", 0, 0.1611, 0], ["Hg", "2a", 0, 0.8212, 0.4847], ["Hg", "4b", 0.2442, 0.6625, 0.9818], ["Se", "2a", 0, 0.1648, 0.6124], ["S", "2a", 0, 0.8288, 0.1124], ["S", "4b", 0.2486, 0.3342, 0.1105]], "relaxed_in": "r²SCAN+rVV10", "starting_structure": "a calculated one from the Alexandria database", "slab": {"atoms": 32, "thickness_A": 11.0, "surface_cell": {"a": 6.88, "b": 11.14, "gamma": 90.0}}}, "ground_state": {"method": "r²SCAN+rVV10", "program": "dft", "energy_above_hull_meV_per_atom": 42, "magnetic_order": "none"}, "notes_on_the_results": {"notes": ["More than 3.5 Å below the face, neighbouring atoms move 0.6 Å against each other as the slab relaxes, so it may no longer be a piece of this crystal. So its figures are unreliable, and none is given as a value.", "The remaining notes are on the crystal's structure and ground state.", "The ground state's bands, in r²SCAN+rVV10, touch or overlap only slightly, and that functional can close a real gap."], "on_the_method": {"known_error": "None applies, since it gives no value."}}, "run_times": {"this_property": ["The learned potential PET-OMat, first guess at the structure, which DFT may not use (16 atoms): 10 s on 4 vCPUs (AMD EPYC).", "The learned potential PET-OMat, screening and relaxations of candidate slabs, 3 runs (at most 112 atoms): from 37 s (1 face) to 6.0 min (13 faces) on 16 vCPUs, summing to 7.3 min.", "r²SCAN+rVV10 relaxation in a fixed cell, 2 runs (32 atoms, 24 k-points, cell with vacuum): 5.8 min (15 steps) and 7.2 min (7 steps) on 16 vCPUs (AMD EPYC).", "r²SCAN+rVV10 single point, 4 runs: from 5.2 min to 21 min (both of those: 32 atoms, 40 k-points, cell with vacuum) on 4 vCPUs, summing to 43 min.", "r²SCAN+rVV10 single point (16 atoms, 504 k-points): 55 s on 16 vCPUs (AMD EPYC).", "r²SCAN+rVV10 relaxation in a fixed cell, 3 runs (32 atoms, 30 k-points, cell with vacuum): from 69 s (6 steps) to 2.3 min (7 steps) on 16 vCPUs (AMD EPYC), summing to 4.6 min.", "r²SCAN+rVV10 single point, 3 runs (32 atoms, cell with vacuum): from 63 s (56 k-points) to 1.8 min (64 k-points) on 16 vCPUs (AMD EPYC), summing to 4.1 min.", "r²SCAN+rVV10 single point with band energies, 3 runs (32 atoms, cell with vacuum): from 74 s (56 k-points, bands at 16 k-points) to 2.4 min (64 k-points, bands at 20 k-points) on 16 vCPUs (AMD EPYC), summing to 5.0 min.", "Together these used 12 vCPU-hours.", "These runs were for 5 cuts of its faces together."]}}